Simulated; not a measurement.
{"property": "migration barrier, by several methods", "host": "SrTiO3", "host_structure": "tetragonal", "defect": "interstitial Cl", "charge": 1, "unpaired_electrons": 0, "definition": "The highest point of the lowest path that was found on which the guest can travel without end in at least one direction, counted from the defect's lowest form (a form is a relaxed local minimum), at a fixed charge and spin. As for diffusion in equilibrium, the path needn't pass through that form, though a guest that starts there has to get out of it first. The guest may take a host atom's site while that atom stays beside it (within 3.3 Å for the lowest form, unless the path has a lower one, and about 4.7 Å on the way, or 0.3 Å more in the larger cell). It leaves out the energy to form the defect, and any trapping at others. That path is r²SCAN's, for travel in all three dimensions, to within about 0.05 eV. A rough first look in r²SCAN tried the charges +1 and −1. This one was taken as the lowest of those over part of the gap. It needn't be the stable one at a given Fermi level.", "in_every_method": "The structures are r²SCAN's, in fixed supercells on the host's r²SCAN lattice, and the other methods' values are at those. A method shares the doubts of those that it builds on. There is no zero-point, thermal or spin–orbit term, and the two functionals have no added dispersion term. The values are for supercells with no spin polarisation, and a state with opposite moments on two parts of the defect can be lower. A charged cell has a uniform background, and no correction, which would nearly cancel in a barrier.", "check_against_measurements": "The only measured barriers of interstitials in oxides were of H, Li and He in TiO₂, SnO₂ and In₂O₃. The methods agreed far better with each other than with those. The search can miss a lower form or path, which no later method would mend, and a measured barrier can include trapping or be along a harder direction.", "methods": [{"method": "r²SCAN", "program": "dft", "how": "Plane-wave PAW DFT, on the host's r²SCAN lattice, with the supercell fixed and all atoms free. Forms were relaxed from many starts and joined by climbing-image elastic bands, in r²SCAN at 420 eV, in 80 sites with one mean-value k-point. The search then went on from its low forms and hops in 270 sites with one mean-value k-point. In all it took 216 relaxations and 242 bands in r²SCAN. r²SCAN's barrier is from single points on the deciding structures, at 520 eV with 2×2×2 k-points. Those runs were made earlier, and aren't among the times below.", "known_error": "It missed 5 measured barriers in oxides by 0.42 eV on average (at worst 1.16 too low).", "barrier_eV": 1.47}, {"method": "HSE06", "program": "dft", "how": "r²SCAN's value, plus the change from r²SCAN to HSE06 in self-consistent single points, in 80 sites at 520 eV with one mean-value k-point.", "known_error": "It missed 5 measured barriers in oxides by 0.44 eV on average (at worst 1.17 too low).", "doubts": ["Some of these results are doubtful; see the notes after them."], "barrier_eV": 1.47, "notes_on_the_results": {"doubts": ["In earlier runs, with structures that HSE06 relaxed itself, its barrier was 1.65 eV, so r²SCAN's may not suit this or the later methods."]}}, {"method": "RPA+ on r²SCAN's orbitals", "program": "dft", "how": "r²SCAN's value, plus the change from r²SCAN to exact exchange with random-phase correlation and a local short-range correction, evaluated once on r²SCAN's orbitals. That is for the whole cell of 80 sites at 500 eV, without the cores' correlation, at the one k-point (½, ½, 0).", "known_error": "It missed 5 measured barriers in oxides by 0.47 eV on average (at worst 1.16 too low). Another k-point moved its change by up to 0.24 eV in a test with a small gap, and by 0.03 or less in four others.", "barrier_eV": 1.7, "each_run_with_its_scf": ["16.7 minutes on 32 vCPUs, with 21 GiB", "15.4 minutes on 32 vCPUs, with 21 GiB"]}, {"method": "RPA+ on HSE06's orbitals", "program": "dft", "how": "HSE06's value, plus the change from HSE06 to exact exchange with random-phase correlation and a local short-range correction, evaluated once on HSE06's orbitals. That is for the whole cell of 80 sites at 500 eV, without the cores' correlation, at the one k-point (½, ½, 0).", "known_error": "It missed 5 measured barriers in oxides by 0.47 eV on average (at worst 1.16 too low). Other k-points moved its change by up to 0.05 eV in five hops in Si and Ge.", "barrier_eV": 1.62, "each_run_with_its_scf": ["19.8 minutes on 32 vCPUs, with 28 GiB", "20.9 minutes on 32 vCPUs, with 28 GiB"]}, {"method": "CCSD(T) embedded in RPA+", "program": "dft", "how": "The value in RPA+ on HSE06's orbitals, plus the change when coupled cluster with singles, doubles and perturbative triples replaces it for 62 electrons on and around 1 Cl, 3 O and 4 Ti, in the same cell and at the same k-point. It keeps about 8 to 11 virtual natural orbitals for each occupied one, with an MP2 correction for more. The rest of the crystal stays in RPA+.", "known_error": "It missed 5 measured barriers in oxides by 0.46 eV on average (at worst 1.13 too low). A larger region or more virtual orbitals moved it by up to 0.03 eV in five simple closed-shell hops.", "barrier_eV": 1.67, "each_run_with_its_scf_and_rpa": ["49.7 minutes on 32 vCPUs, with 36 GiB", "49.4 minutes on 32 vCPUs, with 36 GiB"]}], "warnings_in_those_runs": {"correlation_precision": "With these settings, the correlated method runs partly below double precision."}, "structures": {"about": "r²SCAN's places in the smaller cell, in Å, of the atoms near the change, at the minimum and then at the saddle, where like atoms are paired by nearness. The saddle needn't lie beside the minimum, so the arrows needn't show a single hop, and an atom's periodic image may be nearer to the guest than the place that is shown. A star marks CCSD(T)'s region.", "unit_cell_ang": [[5.518, 0.0, 0.0], [0.0, 5.518, 0.0], [0.0, 0.0, 7.827]], "supercell_ang": [[-11.036, 0.0, 0.0], [0.0, 11.036, 0.0], [5.518, -5.518, -7.827]], "atoms": ["Cl* 0.00 0.00 0.00 → -0.68 0.36 1.45", "O* -0.23 -0.10 -2.76 → -0.11 -0.39 -0.17", "O* -0.16 -0.20 -4.18 → -0.08 -0.08 -3.65", "O* -1.58 1.20 2.15 → -1.68 1.54 2.36", "Ti* 1.48 -1.78 0.27 → 1.28 -1.64 0.28", "Ti* -1.53 1.25 -3.56 → -1.52 1.17 -3.78", "Ti* -1.76 1.48 0.26 → -1.76 1.43 -0.09", "Ti* 1.31 -1.60 -3.57 → 1.29 -1.61 -3.60", "Sr -1.69 -1.73 -1.66 → -1.56 -1.58 -1.78", "Sr 1.46 1.42 -1.84 → 1.26 1.16 -1.71", "O 1.48 -1.82 -1.70 → 1.40 -1.57 -1.75", "O -1.83 1.53 -1.68 → -1.68 1.29 -1.87", "Sr -1.50 -1.54 2.21 → -1.67 -1.91 2.36", "Sr 1.27 1.23 2.30 → 1.61 1.33 2.32", "O -0.43 2.82 0.27 → -0.12 2.55 0.02", "O -2.84 -0.26 0.20 → -3.06 0.09 0.17", "O -0.27 -2.84 0.23 → 0.01 -3.08 0.21", "O 2.82 -0.44 0.23 → 2.57 -0.08 0.33", "O 1.23 -1.56 2.15 → 1.18 -1.57 2.15", "O -0.10 2.52 -3.69 → -0.21 2.71 -3.66", "O -0.20 -0.21 4.11 → -0.06 -0.05 4.14", "O -2.91 -0.15 -3.65 → -2.85 -0.19 -3.83", "O 2.53 -0.10 -3.66 → 2.69 -0.25 -3.74", "O -0.15 -2.92 -3.66 → -0.20 -2.83 -3.64", "Ti -1.49 1.20 4.17 → -1.51 1.14 4.26"]}, "run_times": ["r²SCAN single point, in the DFT code, 2 runs (81 atoms): 12 s each on 16 vCPUs (AMD EPYC).", "HSE06 single point, in the DFT code, 2 runs (81 atoms): 41 to 46 s each on 16 vCPUs (AMD EPYC).", "RPA+ single point on r²SCAN's orbitals, in the DFT code, 2 runs (81 atoms): 928 to 1,001 s each on 32 vCPUs (AMD EPYC).", "RPA+ single point on HSE06's orbitals, in the DFT code, 2 runs (81 atoms): 1,191 to 1,257 s each on 32 vCPUs (AMD EPYC).", "CCSD(T) within RPA+ single point on HSE06's orbitals, in the DFT code, 2 runs (81 atoms): 2,966 to 2,985 s each on 32 vCPUs (AMD EPYC)."]}